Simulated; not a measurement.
{"formula": "NbIr6Zn5", "space_group": "Cmmm", "property": "relaxed structure and formation energy", "method": {"name": "r²SCAN", "program": "our DFT code", "known_error": "On alloys and other crystals with few anions or none in our tests, it missed measured formation enthalpies by 0.05 eV per atom and volumes by 1.5% on average. Its competing phases and elements may have used any of our builds. Put on one zero, their energies agreed within 0.13 meV per atom in nine of ten, but about one magnetic run in fifty ended in another state."}, "notes": ["A learned potential took the relaxation's first steps, and DFT finished it. No distortion of lower symmetry was looked for, except any that an order of spins or orbitals brings, so the crystal may be unstable against one.", "The values with spin–orbit coupling rest on a further run, with no atom moved. All the others leave it out. In our tests on six compounds, our DFT code and VASP differed by 0.01 eV per atom on average in the coupling's effect on the formation energy.", "The hull is built from a list of measured and predicted phases of these elements, in the same method. Most of those were relaxed by a learned potential and then loosely by DFT, which in a few left the potential's cell as it was.", "In our tests the cohesive energies of 22 transition metals missed by 0.4 eV per atom on average, and a compound carries its elements' errors in proportion.", "The states at the Fermi level are averaged over about 0.1 eV.", "A label such as Ir1 counts that element's sites, in the structure's order.", "The formation energy is relative to bcc Nb, fcc Ir and hcp Zn.", "Our list of phases has no other structure of this formula, so none was compared."], "values": {"formation_energy_eV_per_atom": -0.354, "energy_above_hull_meV_per_atom": 63, "cohesive_energy_eV_per_atom": 5.07, "band_gap_eV": 0.0, "states_at_fermi_level_per_eV_per_atom": 0.32, "unenhanced_sommerfeld_coefficient_mJ_per_K2_per_mol_of_atoms": 0.75, "density_g_per_cm3": 15.59, "volume_Å3_per_atom": 13.96, "magnetic_order": "none", "formation_energy_with_spin_orbit_eV_per_atom": -0.332, "band_gap_with_spin_orbit_eV": 0.0, "states_at_fermi_level_with_spin_orbit_per_eV_per_atom": 0.32, "dimensions_of_bonding": 3, "is_polar": false, "nearest_neighbours_Å": {"Ir–Zn": 2.59, "Nb–Ir": 2.65}, "neighbours": {"Nb": "8 Ir at 2.65 Å and 6 Zn (4 at 3.03 and 2 at 3.04 Å)", "Ir1": "6 Zn (2 at 2.59, 2 at 2.61 and 2 at 2.64 Å), 2 Nb at 2.65 Å and 6 Ir (1 at 2.97, 4 at 3.05 and 1 at 3.10 Å)", "Ir2": "7 Zn at 2.61 to 2.64 Å, 1 Nb at 2.65 Å and 6 Ir (3 at 3.00, 2 at 3.05 and 1 at 3.07 Å)", "Zn1": "8 Ir (4 at 2.61 and 4 at 2.63 Å), 4 Zn at 3.02 Å and 2 Nb at 3.04 Å", "Zn2": "8 Ir (2 at 2.61 and 6 at 2.64 Å), 4 Zn (2 at 3.03 and 2 at 3.04 Å) and 2 Nb at 3.03 Å", "Zn3": "8 Ir (2 at 2.59, 2 at 2.61 and 4 at 2.62 Å) and 6 Zn (2 at 3.02, 2 at 3.04 and 2 at 3.06 Å)"}, "lowest_mixture_of_other_formulas": [{"formula": "Ir4Zn9", "space_group": "I4/mmm", "share_of_atoms": 0.433, "formation_energy_eV_per_atom": -0.305, "structure_is_from": "our own calculations"}, {"formula": "NbIr3", "space_group": "P6_3/mmc", "share_of_atoms": 0.333, "formation_energy_eV_per_atom": -0.687, "structure_is_by_analogy": true}, {"formula": "IrZn", "space_group": "C2/m", "share_of_atoms": 0.233, "formation_energy_eV_per_atom": -0.24, "structure_is_from": "OQMD"}], "energy_above_that_mixture_meV_per_atom": 63}, "structure": {"cell": {"a": 4.298, "b": 12.835, "c": 6.073}, "sites": [["Nb", "2a", 0, 0, 0], ["Ir", "4l", 0, 0.5, 0.2554], ["Ir", "8n", 0, 0.1684, 0.2531], ["Zn", "2d", 0, 0, 0.5], ["Zn", "4i", 0, 0.3333, 0], ["Zn", "4j", 0, 0.3347, 0.5]], "relaxed_in": "r²SCAN", "before_relaxation": {"source": "a calculated one from the Alexandria database", "space_group": "Cmmm", "cell": {"a": 4.33, "b": 12.946, "c": 6.175}, "sites": [["Nb", "2a", 0, 0, 0], ["Ir", "4l", 0, 0.5, 0.2555], ["Ir", "8n", 0, 0.1681, 0.2525], ["Zn", "2d", 0, 0, 0.5], ["Zn", "4i", 0, 0.3331, 0], ["Zn", "4j", 0, 0.3342, 0.5]]}}, "notes_on_the_results": {"notes": ["The NbIr₃ in the mixture lies 9 meV per atom below a measured form, which is in space group Pm-3m (COD 1538111).", "No lower state came from starting with parallel spins."]}, "run_times": {"relaxation_and_ground_state": ["The learned potential PET-MAD, first guess at the structure, which DFT may not use (12 atoms): 11 s on 4 vCPUs (AMD EPYC).", "Our DFT code, r²SCAN single point, 5 runs (12 atoms): from 17 s (192 k-points, light settings) to 46 s (540 k-points) on 4 vCPUs (Intel Xeon), summing to 2.5 min.", "Our DFT code, r²SCAN relaxation, 2 runs (12 atoms): 14 s (216 k-points, 5 steps) and 28 s (540 k-points, 4 steps) on 16 vCPUs (Intel Xeon).", "Our DFT code, r²SCAN single point with band energies (12 atoms, 270 k-points, bands at 238 k-points): 26 s on 16 vCPUs (Intel Xeon).", "Our DFT code, r²SCAN single point with density of states (12 atoms, 144 k-points, 1,152-point k-mesh for the density of states): 15 s on 16 vCPUs (Intel Xeon).", "Our DFT code, r²SCAN+SOC single point with density of states (12 atoms, 144 k-points, 1,152-point k-mesh for the density of states): 54 s on 16 vCPUs (Intel Xeon).", "Together these used 47 vCPU-minutes."]}}